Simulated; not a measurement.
{"formula": "LaRu4P12", "space_group": "Im-3", "property": "relaxed structure and ground state", "method": {"name": "r²SCAN", "program": "dft", "in_general": "The crystal is relaxed with density functional theory in a plane-wave PAW code, using r²SCAN, a meta-GGA functional, with spin. DFT starts from a learned potential's guess (PET-MAD or PET-OMat) where that lies near the starting structure, and from the starting structure too where the guess goes far. A few collinear magnetic orders are tried wherever a moment survives, and the relaxation keeps the starting symmetry unless such an order lowers it. All this is at 0 K, for perfectly ordered crystals, without zero-point energy, spin–orbit coupling, a Hubbard U or long-range dispersion forces."}, "values": {"volume_Å3_per_atom": 15.54, "density_g_per_cm3": 5.75, "formation_energy_eV_per_atom": -0.773, "cohesive_energy_eV_per_atom": 4.88, "band_gap_eV": 0.0, "magnetic_order": "none"}, "structure": {"cell": {"a": 8.085}, "sites": [["La", "2a", 0, 0, 0], ["Ru", "8c", 0.25, 0.25, 0.25], ["P", "24g", 0, 0.1439, 0.3583]], "relaxed_in": "r²SCAN", "starting_structure": "a calculated one from the Materials Project", "before_relaxation": {"space_group": "Im-3", "cell": {"a": 8.08}, "sites": [["La", "2a", 0, 0, 0], ["Ru", "8c", 0.25, 0.25, 0.25], ["P", "24g", 0, 0.1437, 0.3586]]}}, "notes_on_the_results": {"notes": ["Relaxed LaRu₄P₁₂: space group Im-3, 17 atoms in the primitive cell, 15.54 Å³ per atom, 5.75 g/cm³", "Neighbours: La has 12 P at 3.12 Å and 8 Ru at 3.50 Å. Ru has 6 P at 2.36 Å and 2 La at 3.50 Å [RuP₆ octahedron, angles 82 to 98°]. P has 2 P at 2.29 and 2.33 Å, 2 Ru at 2.36 Å and 1 La at 3.12 Å.", "Formation energy: −0.773 eV per atom, from double hcp La (space group P6_3/mmc), hcp Ru (space group P6_3/mmc) and black P (space group Cmce; measured enthalpies usually start from red P or else from white P, which lies higher).", "Magnetism: no moments survive from a start with parallel spins.", "Band gap (r²SCAN): none, so it is a metal. The density of states at the Fermi level, averaged over about 0.1 eV, is 0.26 per eV per atom."]}, "run_times": {"this_calculation": ["r²SCAN single point, 4 runs (17 atoms): from 5 s (5×5×5 k-mesh, light settings) to 9 s (7×7×7 k-mesh) on 4 vCPUs (AMD EPYC), summing to 29 s.", "r²SCAN relaxation (17 atoms, 6×6×6 k-mesh, 4 steps): 9 s on 16 vCPUs (Intel Xeon).", "r²SCAN single point with band energies (17 atoms, 6×6×6 k-mesh, bands at 57 k-points): 11 s on 16 vCPUs (AMD EPYC).", "Together these used 7.3 vCPU-minutes."]}}